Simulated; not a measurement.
{"formula": "Pt3Si4", "space_group": "C2/m", "property": "optical response and colour of a metal", "method": {"name": "r²SCAN", "program": "dft", "known_error": "In our tests on 21 metals, its reflectance near 633 nm missed the measured one by 4 percentage points in the median, but by 19 to 28 in copper, TiN and AuAl₂, and in an earlier test by 38 in VN."}, "notes": ["The spectrum is that of independent particles, without local fields or spin–orbit coupling. The free electrons' damping isn't calculated, but taken as 0.1 eV. The transitions between bands are smeared by 0.1 eV, and their lifetimes, which would smooth peaks and dips, are left out.", "A reflectance is a flat surface's at normal incidence, and the colour is that of its mirror reflection in daylight. They and ε are means over polarisations. The film is free-standing and has that mean ε, and the sunlight is AM1.5G. The sphere is far smaller than the wavelength, and a value for a range is a mean over photon energy. The dip is the lowest clear local minimum from 390 to 750 nm, and its place is only rough.", "The lowest plasmon is taken as the first energy at which ε₁ rises through zero with an ε₂ under 2, or under 5 if that zero is sharp. The strongest peak of energy loss can lie far higher. Over 8 eV ε₁ often grazes zero, so the plasmon can be many eV wide, and another zero could have counted. Its energy hasn't been tested against measurement."], "structure": {"cell": {"a": 6.71, "b": 3.838, "c": 8.921, "beta": 103.11}, "sites": [["Pt", "2a", 0, 0, 0], ["Pt", "4i", 0.1215, 0, 0.3087], ["Si", "4i", 0.1839, 0, 0.5875], ["Si", "4i", 0.3812, 0, 0.1399]], "relaxed_in": "r²SCAN", "starting_structure": "a calculated one from the Alexandria database"}, "values": {"unscreened_plasma_energy_of_free_electrons_eV": 6.34, "least_unscreened_plasma_energy_over_polarisations_eV": 5.01, "polarisation_of_plasmon_and_onset": "in the direction in which the crystal conducts best", "lowest_plasmon_eV": 20.16, "interband_onset_eV": null, "reflectance_percent": {"450 nm": 38, "550 nm": 45, "633 nm": 52, "650 nm": 53}, "permittivity_at_633_nm": {"ε1": -3.4, "ε2": 13}, "dip_in_reflectance": {"wavelength_nm": 470, "reflectance_percent": 37}, "interband_ε2": {"0.5 eV": 40, "0.75 eV": 39, "1 eV": 20, "1.25 eV": 13, "1.5 eV": 12, "2 eV": 12, "3 eV": 10, "5 eV": 8.9}, "plasmonic_quality_−ε1/ε2_at_633_nm": 0.27, "colour_CIELAB": {"L*": 73, "a*": 4, "b*": 8, "C*": 9}, "sunlight_absorbed_by_an_opaque_piece_percent": 39, "daylight_through_a_10_nm_film_percent": 38, "width_of_hyperbolic_range_eV": 0.0, "absorption_of_a_small_sphere_in_water_um2_per_um3": {"400 to 700 nm": 20, "700 to 1350 nm": 7.0}, "mean_interband_ε2_from_800_to_2500_nm": 25}, "ground_state": {"method": "r²SCAN", "program": "dft", "energy_above_hull_meV_per_atom": 53, "magnetic_order": "none"}, "notes_on_the_results": {"notes": ["The free electrons' plasma energy is 6.34 eV (7.0 along b, 6.8 along a and 5.0 perpendicular to the ab plane). The plasmon is given for light polarised in the direction in which the crystal conducts best. That polarisation's ε₁ first rises through zero at 2.55 eV, but with an ε₂ of 11 that is too damped to count as a plasmon. The lowest zero that is sharp, or has little loss, is the plasmon at 20.16 eV.", "Up to 8 eV, the mean ε₂ of the transitions between bands has a local peak of 12 at 4.0 eV. For light polarised in the direction in which the crystal conducts best, the ε₂ of the transitions between bands is already over 1 at 0.3 eV, the lowest energy that is looked at, so no onset is given. A clear window, in which it stays under 1 just above the plasmon, is looked for only where the plasmon lies under 5 eV.", "At 633 nm, by axis, ε is −4.4 + 15i along b, −4.3 + 14i at 12° from a and −1.7 + 8.2i at 25° from c. Depending on the polarisation, the reflectance runs from 44 to 56%, a contrast of 12 points.", "Between 0.5 and 5 eV, a small sphere of it in water absorbs with its most prominent peak at 2.40 eV, where its cross-section for each volume is 22 μm² per μm³ and ε is −1.8 + 11i for the polarisation that absorbs most. By 5 eV that cross-section has risen further, to 55. The sphere's plasmon needs ε₁ near −3.5 and a small ε₂.", "From 3.92 eV to 5.25 eV, ε₁ is negative for one polarisation and positive for another, and that is the widest of several such stretches. But to count as hyperbolic it has to be larger in size than ε₂ in both, and no such range is 0.05 eV wide. Within that stretch it comes nearest at 4.52 eV, where ε is −1.8 + 8.7i along a and 3.3 + 13i perpendicular to the ab plane."]}, "run_times": {"this_property": ["r²SCAN single point with independent-particle optics (7 atoms, 576 k-points, 50 empty bands): 14 min on 4 vCPUs (AMD EPYC)."]}}